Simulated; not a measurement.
{"formula": "SnTaTe2", "space_group": "P6_3/mmc", "property": "relaxed structure and formation energy", "method": {"name": "r²SCAN+rVV10", "program": "dft"}, "notes": ["A learned potential took the relaxation's first steps, and DFT finished it. No distortion of lower symmetry was looked for, except any that an order of spins or orbitals brings, so the crystal may be unstable against one.", "The values with spin–orbit coupling rest on a further run, with no atom moved. All the others leave it out.", "The hull is built from a list of measured and predicted phases of these elements, in the same method. Most of those were relaxed by a learned potential and then loosely by DFT, which in a few left the potential's cell as it was.", "In our tests the cohesive energies of 22 transition metals missed by 0.4 eV per atom on average, and a compound carries its elements' errors in proportion.", "The states at the Fermi level are averaged over about 0.1 eV.", "The formation energy is relative to grey Sn, bcc Ta and trigonal Te.", "Our list of phases has no other structure of this formula, so none was compared."], "structure": {"cell": {"a": 3.612, "c": 19.801}, "sites": [["Sn", "2a", 0, 0, 0], ["Ta", "2c", "1/3", "2/3", 0.25], ["Te", "4e", 0, 0, 0.1582]], "relaxed_in": "r²SCAN+rVV10", "before_relaxation": {"source": "a guess, made by putting other elements into another crystal's structure, and relaxing or resizing it with learned potentials", "space_group": "P6_3/mmc", "cell": {"a": 3.641, "c": 19.858}, "sites": [["Sn", "2a", 0, 0, 0], ["Ta", "2c", "1/3", "2/3", 0.25], ["Te", "4e", 0, 0, 0.1583]]}}, "values": {"formation_energy_eV_per_atom": -0.225, "energy_above_hull_meV_per_atom": 110, "cohesive_energy_eV_per_atom": 4.43, "band_gap_eV": 0.0, "states_at_fermi_level_per_eV_per_atom": 0.47, "unenhanced_sommerfeld_coefficient_mJ_per_K2_per_mol_of_atoms": 1.1, "density_g_per_cm3": 8.24, "volume_Å3_per_atom": 27.97, "magnetic_order": "none", "formation_energy_with_spin_orbit_eV_per_atom": -0.217, "band_gap_with_spin_orbit_eV": 0.0, "states_at_fermi_level_with_spin_orbit_per_eV_per_atom": 0.39, "dimensions_of_bonding": 3, "is_polar": false, "nearest_neighbours_Å": {"Ta–Te": 2.77, "Sn–Te": 3.13}, "neighbours": {"Sn": "2 Te at 3.13 Å (180° apart) and 6 Sn at 3.61 Å", "Ta": "6 Te at 2.77 Å and 6 Ta at 3.61 Å [TaTe₆ trigonal prism]", "Te": "3 Ta at 2.77 Å and 1 Sn at 3.13 Å"}, "lowest_mixture_of_other_formulas": [{"formula": "SnTa2Te4", "space_group": "P2_1/c", "share_of_atoms": 0.875, "formation_energy_eV_per_atom": -0.383, "structure_is_by_analogy": true}, {"formula": "Sn", "share_of_atoms": 0.125}], "energy_above_that_mixture_meV_per_atom": 110}, "notes_on_the_results": {"notes": ["Through its 6 Te, Ta shares edges with 6 Ta. That count leaves out Sn.", "The relaxed crystal is itself among the listed phases, one built by analogy with a form of SnTaS₂.", "No lower state came from starting with parallel or opposed spins."], "on_the_method": {"known_error": "On compounds with a large volume per atom in our tests, it missed measured formation enthalpies by 0.06 eV per atom and volumes by 1.7% on average. Its competing phases and elements may have used any of our builds. Put on one zero, their energies agreed within 0.13 meV per atom in nine of ten, but about one magnetic run in fifty ended in another state."}}, "run_times": {"relaxation_and_ground_state": ["The learned potential PET-MAD, first guess at the structure, which DFT may not use (8 atoms): 11 s on 4 vCPUs (AMD EPYC).", "r²SCAN+rVV10 single point, 8 runs (8 atoms): from 10 s (200 k-points, light settings) to 29 s (200 k-points, spin-polarised, light settings) on 4 vCPUs (Intel Xeon), summing to 2.8 min.", "r²SCAN+rVV10 single point, 3 runs (spin-polarised, light settings): from 12 s (16 atoms, 100 k-points) to 43 s (32 atoms, 72 k-points) on 16 vCPUs (Intel Xeon), summing to 77 s.", "r²SCAN+rVV10 relaxation (8 atoms, 200 k-points, 5 steps): 6 s on 16 vCPUs (Intel Xeon).", "r²SCAN+rVV10 single point with band energies (8 atoms, 242 k-points, bands at 111 k-points): 11 s on 16 vCPUs (Intel Xeon).", "r²SCAN+rVV10 single point with density of states (8 atoms, 128 k-points, 1,024-point k-mesh for the density of states): 33 s on 4 vCPUs (Intel Xeon).", "r²SCAN+rVV10+SOC single point with density of states (8 atoms, 128 k-points, 1,024-point k-mesh for the density of states): 21 s on 16 vCPUs (Intel Xeon).", "Together these used 45 vCPU-minutes."]}}